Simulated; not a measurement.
{"formula": "SrYAgS3", "space_group": "Cmcm", "property": "spin–orbit splittings at the band edges", "method": {"name": "r²SCAN with spin–orbit coupling", "program": "dft", "known_error": "In our tests on 11 semiconductors with no atom heavier than tellurium, r²SCAN's split-off energies were typically 5% under the measured ones (in Carrier and Wei, arXiv:cond-mat/0403409), while its gaps are usually too narrow, and its spin splittings have had only one test against measurement (Sakano et al., arXiv:1205.3005)."}, "notes": ["The bands, and so the gap, were made self-consistent with spin–orbit coupling, with no atom moved.", "The crystal has an inversion, which with time reversal keeps every level twofold, so no band's spins are split.", "Coordinates of k are in the reciprocal axes of the conventional cell.", "The remaining notes are on the crystal's structure and ground state.", "r²SCAN puts Cu's and Ag's filled d levels too high, so such a compound's gap is typically 0.6 to 1.1 eV too narrow, and can close."], "caution": "The crystal's structure or ground state is in some doubt; see the notes after the results.", "structure": {"cell": {"a": 4.043, "b": 13.286, "c": 10.312}, "sites": [["Ag", "4c", 0, 0.4731, 0.25], ["Sr", "4c", 0, 0.7509, 0.25], ["Y", "4a", 0, 0, 0], ["S", "4c", 0, 0.0874, 0.25], ["S", "8f", 0, 0.3619, 0.0562]], "relaxed_in": "r²SCAN", "starting_structure": "a calculated one from the Open Quantum Materials Database"}, "values": {"r²SCAN_gap_without_the_coupling_eV": 2.12, "r²SCAN_gap_with_the_coupling_eV": 2.11, "valence_top_at": "Γ", "conduction_bottom_at": "zone-boundary point k = (0, 1, 0)", "valence_spin_splitting_meV": 0, "valence_spin_splitting_coefficient_α_eV_Å": 0, "conduction_spin_splitting_meV": 0, "conduction_spin_splitting_coefficient_α_eV_Å": 0}, "ground_state": {"method": "r²SCAN", "program": "dft", "energy_above_hull_meV_per_atom": 29, "magnetic_order": "none"}, "notes_on_the_results": {"notes": ["Without the coupling, the valence edge at Γ has three levels within 144 meV. With it, the second pair of levels there lies 14 meV lower than the first, and the third 149 meV lower. The closest fit to one threefold level has a split-off energy of 19 meV. That doesn't count as a value, since unrelated levels can fit so small an energy by chance.", "Without the coupling, the conduction edge isn't a threefold level that lies clear of the other bands, so it gets no split-off energy.", "The remaining notes are on the crystal's structure and ground state.", "Another structure of this formula, one from OQMD in space group C2/m, lies 26 meV per atom below the crystal."]}, "run_times": {"this_property": ["r²SCAN+SOC single point with band energies (12 atoms, 48 k-points, with a search for the band edges over many further k-points): 14 s on 16 vCPUs (AMD EPYC)."]}}